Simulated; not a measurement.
{"formula": "Ti2InC", "space_group": "R-3m", "property": "Bader charges", "method": {"name": "r²SCAN, with Bader's analysis of the density", "program": "our DFT code", "known_error": "In our tests on over 100 crystals, our DFT code's and VASP's mean charges of an element differed by 0.01 e in the median, and by about 0.3 e at most, in perchlorates, where our DFT code's match a calculation with all the electrons."}, "notes": ["A Bader charge is not an oxidation state: in a salt it's usually smaller, and in an alloy it also counts how the atoms share the space.", "Our own script averages the atoms' charges, and gives any maximum of the density on a bond between two like atoms of a non-metal or metalloid to those atoms.", "Electrons between the atoms, as in an electride, count as an atom's unless the density has a maximum there."], "caution": "The crystal's structure or ground state is in some doubt; see the notes after the results.", "values": {"mean_charges_e": {"Ti": 1.48, "In": -0.84, "C": -2.13}, "mean_basin_volumes_Å3": {"Ti": 10.2, "In": 26.0, "C": 13.7}}, "structure": {"cell": {"a": 3.132, "c": 21.228}, "sites": [["Ti", "6c", 0, 0, 0.2189], ["In", "3a", 0, 0, 0], ["C", "3b", 0, 0, 0.5]], "relaxed_in": "r²SCAN", "starting_structure": "a calculated one from the Alexandria database"}, "ground_state": {"method": "r²SCAN", "program": "our DFT code", "energy_above_hull_meV_per_atom": 29, "magnetic_order": "none"}, "notes_on_the_results": {"notes": ["The remaining notes are on the crystal's structure and ground state.", "The crystal lies 29 meV per atom above another structure of this formula, one from the Materials Project in space group P6_3/mmc."]}, "run_times": {"this_property": ["Our DFT code, r²SCAN single point with Bader charges (4 atoms, 4,624 k-points): 30 s on 4 vCPUs (Intel Xeon)."]}}